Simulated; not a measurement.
{"formula": "Cs2Gd6N2Te7", "space_group": "C2/m", "property": "refractive index and optical absorption", "method": {"name": "r²SCAN+rVV10 by independent particles, moved to HSE06's gap, without excitons, local fields, phonons or spin–orbit coupling", "program": "dft", "known_error": "We have no test on magnets, and in our tests on 54 other crystals with direct gaps over 1.2 eV, it missed the refractive index measured below the gap by 3% on average."}, "notes": ["In a magnet one shift for all transitions is crude, and those within an ion's own shell, which colour many such crystals, are missing. If p, d or f levels of Te form a band edge, spin–orbit coupling mixes them, which can brighten a weak or forbidden transition, though not one that parity forbids, and can shrink the spread between polarisations. r²SCAN+rVV10 misplaces the f levels of Gd, so the transitions from or to them are unreliable.", "Spin–orbit coupling, which is left out, narrows the band gap by an estimated 0.13 eV, and may move the onsets by as much.", "The onsets share the error of HSE06's gap. In our tests on 150 semiconductors to which it gave 1 to 4 eV, HSE06 missed the measured gap by 0.3 eV on average, and was up to about 1 eV too narrow in ionic ones.", "The remaining notes are on the crystal's structure and ground state.", "Without spin–orbit coupling, a narrow gap in r²SCAN+rVV10 of a compound of Sb, Te, Hg or Tl can be too wide as well as too narrow.", "With spin–orbit coupling a gap in r²SCAN+rVV10 is usually too narrow, so it needn't be nearer the real one than the gap without.", "r²SCAN+rVV10 can choose the wrong magnetic order, or give one to a crystal that really has none."], "caution": "Some of these results are doubtful; see the notes after them.", "values": {"refractive_index_at_long_wavelengths": 2.59, "electronic_permittivity": 6.73, "refractive_index_at_589_nm": 2.78, "refractive_index_at_589_nm_by_polarisation": {"along b": 2.72, "nearly perpendicular to the bc plane": 2.79, "at 6° from c": 2.89}, "birefringence_at_long_wavelengths": 0.152, "birefringence_at_589_nm": 0.164, "abbe_number": null, "onset_of_direct_absorption_at_1_per_μm_eV": 1.49, "onset_above_band_gap_eV": 0.08, "onset_of_direct_absorption_at_10_per_μm_eV": 2.74, "direct_absorption_at_589_nm_per_μm": 4.9, "efficiency_of_an_ideal_solar_cell_0.5_μm_thick_by_direct_absorption_percent": 27.9}, "structure": {"cell": {"a": 23.981, "b": 4.238, "c": 11.444, "beta": 103.71}, "sites": [["Cs", "4i", 0.0663, 0, 0.6974], ["Gd", "4i", 0.1648, 0, 0.391], ["Gd", "4i", 0.2158, 0, 0.13], ["Gd", "4i", 0.4098, 0, 0.8629], ["N", "4i", 0.1377, 0, 0.1956], ["Te", "2a", 0, 0, 0], ["Te", "4i", 0.2405, 0, 0.6623], ["Te", "4i", 0.3367, 0, 0.0584], ["Te", "4i", 0.4254, 0, 0.5952]], "relaxed_in": "r²SCAN+rVV10", "starting_structure": "a calculated one from the Open Quantum Materials Database"}, "ground_state": {"method": "r²SCAN+rVV10", "program": "dft", "energy_above_hull_meV_per_atom": 0, "magnetic_order": "antiferromagnetic", "kind_of_order_is_decided_in_this_method": false}, "notes_on_the_results": {"notes": ["Every transition is moved up by 0.36 eV, which makes the least direct gap 1.47 eV, as in HSE06. The band gap in HSE06 is 1.40 eV, and without phonons nothing is absorbed between the two.", "The transition across r²SCAN+rVV10's least direct gap, at Γ, is weak: its Kane energy 2|p|²/m is 0.47 eV, as a mean over polarisations. The first transition at that point whose mean Kane energy is 1 eV or more lies 0.47 eV higher.", "Some polarisation reaches 1 per μm at 1.47 eV, and at 2.41 eV all of them do, a spread of 0.94 eV. The first polarisation lies along b and the last at 24° from a, 90° apart.", "Up to 8 eV, the mean ε₂, smoothed, has peaks of 0.89 at 1.6 eV, 1.0 at 2.1 eV and 7.6 at 6.3 eV.", "Light of 589 nm lies above the direct gap, so the index there is the real part of a complex one, which we haven't tested and which can change fast with the wavelength. The mean index rises by 0.1306 from 656 to 486 nm, for an Abbe number of 13.6, which doesn't count, since the crystal absorbs at or near those wavelengths.", "Sunlight (AM1.5G) offers 32.8 mA/cm² above the band gap of 1.40 eV, of which a film 500 nm thick on a mirror, with no reflection at its front, absorbs 27.5 by direct transitions. With only the radiative loss of a perfect absorber with that gap, a film's efficiency would be 27.9%.", "The remaining notes are on the crystal's structure and ground state.", "The magnetic order is undecided, since the lowest states are too close to rank with confidence.", "The gap depends on the order: in r²SCAN+rVV10 and on the same k-points, another state, with a net moment of 14.0 μB per formula unit, has a gap that is 0.11 eV narrower."]}, "run_times": {"this_property": ["HSE06 single point with band energies (17 atoms, 15 k-points, bands at 3 k-points, spin-polarised): 1.9 min on 16 vCPUs (AMD EPYC).", "PBEsol+U single point (17 atoms, 10 k-points, spin-polarised): 41 s on 4 vCPUs (AMD EPYC).", "HSE06 single point (17 atoms, 15 k-points, spin-polarised): 8.1 min on 16 vCPUs (AMD EPYC).", "r²SCAN+rVV10 single point with independent-particle optics, 2 runs (17 atoms, 96 k-points, spin-polarised): 3.6 min (1 k-point for the optics, 100 empty bands) and 2.7 h (169 empty bands) on 16 vCPUs (AMD EPYC).", "Together these used 47 vCPU-hours."]}}